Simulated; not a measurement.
{"formula": "Fe2Rh9Ir", "space_group": "P4/mmm", "property": "orbital make-up of the electronic states", "method": {"name": "r²SCAN, with Löwdin's projections of the states", "program": "our DFT code", "known_error": "In our tests on 61 crystals, our DFT code and VASP agreed within 0.05 eV on a centre and 1 point on a share nine times in ten, but another choice of orbitals often changes a share by 10 to 60% of itself, and typically moves a centre by 0.1 eV, or by 0.3 for an early metal's d and 0.7 for a metal's p."}, "notes": ["Our DFT code projects the states on free atoms' orbitals, made orthogonal by Löwdin's method, and our own script averages over energy, so counts and shares are approximate.", "A shell's centre is the mean energy of the middle 80% of its filled states, over all its element's atoms, and its marks are the means around their 10% and 90% points. Its count includes its share of the bonds, so a formally empty shell has one too.", "Energies are from the Fermi level, and states are counted down to −12 eV. A shell may have gaps between its marks, so its centre is a mean and needn't be a level. Weight in a distant band can pull a mark far out, and the centre too.", "Densities of states are of both spins, and are converged to about 5%, except beside narrow peaks and in dips. Those at the Fermi level are averaged over about 0.1 eV, so beside a steep edge they take in its tail.", "The rest of the states lies in shells that aren't named, such as most elements' outer s, or in no orbital, as between the atoms. Most metals' empty p shells aren't projected on, so their neighbours' counts and shares take in part of that weight.", "These states are calculated without spin–orbit coupling, which would split Ir 5d.", "The remaining notes are on the crystal's structure and ground state.", "r²SCAN puts the magnetic metals Cr, Fe and Co too low in energy beside many of their compounds, so one that has been made can seem unstable, most of all where that element is among its competing phases.", "r²SCAN can give a metal moments that are too large, or that the real one lacks, and can choose the wrong order."], "values": {"filled_shells": {"Fe 3d": {"electrons_per_atom": 6.4, "centre_eV": -3.72, "lower_mark_eV": -5.5, "upper_mark_eV": -1.1}, "Rh 4d": {"electrons_per_atom": 8.2, "centre_eV": -3.02, "lower_mark_eV": -5.5, "upper_mark_eV": -0.7}, "Ir 5d": {"electrons_per_atom": 7.8, "centre_eV": -3.72, "lower_mark_eV": -6.0, "upper_mark_eV": -0.8}}, "states_at_the_fermi_level_per_eV_per_atom": 0.97, "mean_states_per_eV_per_atom_in_ranges_from_the_fermi_level": {"−1.5 to 0 eV": 1.27, "−0.3 to 0 eV": 0.98, "0 to 0.3 eV": 0.94, "0 to 1.5 eV": 1.13}, "shares_at_the_fermi_level_percent": {"Rh 4d": 73, "Ir 5d": 11, "Fe 3d": 8, "the rest": 8}, "states_at_the_fermi_level_per_eV_per_atom_of_its_element": {"Fe 3d": 0.49, "Rh 4d": 0.94, "Ir 5d": 1.25}}, "structure": {"cell": {"a": 3.791, "c": 11.36}, "sites": [["Fe", "2g", 0, 0, 0.338], ["Rh", "1c", 0.5, 0.5, 0], ["Rh", "2e", 0, 0.5, 0.5], ["Rh", "2h", 0.5, 0.5, 0.3339], ["Rh", "4i", 0, 0.5, 0.1671], ["Ir", "1a", 0, 0, 0]], "relaxed_in": "r²SCAN", "starting_structure": "a calculated one from the Alexandria database"}, "ground_state": {"method": "r²SCAN", "program": "our DFT code", "energy_above_hull_meV_per_atom": 25, "magnetic_order": "antiferromagnetic"}, "notes_on_the_results": {"notes": ["Within 1.5 eV of the Fermi level the density of states, per eV and atom and averaged over about 0.1 eV, is highest (1.54) at −0.95 eV. Within 1.5 eV of the Fermi level it is lowest (0.61) at the upper end of that range."]}, "run_times": {"this_property": ["Our DFT code, r²SCAN single point with density of states (12 atoms, 243 k-points, 1,734-point k-mesh for the density of states, spin-polarised): 59 s on 16 vCPUs (AMD EPYC)."]}}